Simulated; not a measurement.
{"formula": "Li5NIBr", "space_group": "Imm2", "property": "Bader charges", "method": {"name": "r²SCAN, with Bader's analysis of the density", "program": "our DFT code", "known_error": "In our tests on over 100 crystals, our DFT code's and VASP's mean charges of an element differed by 0.01 e in the median, and by about 0.3 e at most, in perchlorates, where our DFT code's match a calculation with all the electrons."}, "notes": ["A Bader charge is not an oxidation state: in a salt it's usually smaller, and in an alloy it also counts how the atoms share the space.", "Our own script averages the atoms' charges, and gives any maximum of the density on a bond between two like atoms of a non-metal or metalloid to those atoms.", "The values leave out spin–orbit coupling.", "The remaining notes are on the crystal's structure and ground state.", "The gap in r²SCAN is typically 20 to 30% too narrow, by our tests."], "structure": {"cell": {"a": 3.992, "b": 6.274, "c": 11.999}, "sites": [["Li", "2a", 0, 0, 0], ["Li", "4d", 0, 0.2836, 0.3874], ["Li", "4d", 0, 0.2986, 0.6194], ["N", "2b", 0, 0.5, 0.5007], ["I", "2b", 0, 0.5, 0.1697], ["Br", "2b", 0, 0.5, 0.8265]], "relaxed_in": "r²SCAN", "starting_structure": "a calculated one from the Open Quantum Materials Database"}, "values": {"mean_charges_e": {"Li": 0.88, "N": -2.49, "I": -0.94, "Br": -0.95}, "mean_basin_volumes_Å3": {"Li": 3.9, "N": 35.1, "I": 51.6, "Br": 44.0}}, "ground_state": {"method": "r²SCAN", "program": "our DFT code", "energy_above_hull_meV_per_atom": 8, "magnetic_order": "none"}, "run_times": {"this_property": ["Our DFT code, r²SCAN single point with Bader charges (8 atoms, 240 k-points): 8 s on 4 vCPUs (AMD EPYC)."]}}